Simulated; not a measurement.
{"formula": "LiBaBO3", "space_group": "P2_1/c", "property": "infrared spectrum", "method": {"name": "r²SCAN, from the harmonic vibrations at Γ and the Born charges", "program": "dft", "known_error": "In our tests of r²SCAN on 200 measured infrared and Raman lines of 41 crystals, half of the frequencies were within 1.6% and nine in ten within 7%, soft ones worst, but no intensity was compared with a measurement."}, "notes": ["By symmetry, the optical modes are 18Ag + 18Bg, seen in Raman spectra alone; and 17Au + 16Bu, seen in infrared spectra alone.", "Only a few kinds of bond are examined in naming a mode's motion, so it may also stretch others.", "The lines are at their harmonic, transverse frequencies. Stability away from Γ wasn't calculated. Intensities are areas, averaged over directions and for a mole of the formula as it's written. A relative one has the largest as 100, and is null where symmetry forbids the line. Brackets give the direction of the field that is absorbed. Only the main shares of the kinetic energy are given.", "The remaining notes are on the crystal's structure and ground state.", "The gap in r²SCAN is typically 20 to 30% too narrow, by our tests."], "structure": {"cell": {"a": 6.479, "b": 7.114, "c": 7.414, "beta": 117.75}, "sites": [["Li", "4e", 0.0957, 0.071, 0.1974], ["Ba", "4e", 0.3239, 0.6394, 0.1644], ["B", "4e", 0.2104, 0.1635, 0.9172], ["O", "4e", 0.0136, 0.1624, 0.7277], ["O", "4e", 0.2566, 0.0054, 0.0381], ["O", "4e", 0.354, 0.1818, 0.4758]], "relaxed_in": "r²SCAN", "starting_structure": "a measured one from the Crystallography Open Database"}, "values": {"infrared_active_lines": 33, "strongest_line_cm-1": 1224, "its_intensity_km_per_mol": 1279, "total_intensity_km_per_mol": 4019, "highest_polar_longitudinal_frequency_cm-1": 1354, "lines": [{"frequency_cm-1": 79, "symmetry": "Ag", "relative_intensity": null, "raman_active": true, "kinetic_energy": "Ba 98%"}, {"frequency_cm-1": 84, "symmetry": "Ag", "relative_intensity": null, "raman_active": true, "kinetic_energy": "Ba 92%"}, {"frequency_cm-1": 90, "symmetry": "Bg", "relative_intensity": null, "raman_active": true, "kinetic_energy": "Ba 88%"}, {"frequency_cm-1": 91, "symmetry": "Au (∥ b)", "relative_intensity": 0, "raman_active": false, "kinetic_energy": "Ba 96%"}, {"frequency_cm-1": 100, "symmetry": "Bg", "relative_intensity": null, "raman_active": true, "kinetic_energy": "Ba 84%"}, {"frequency_cm-1": 103, "symmetry": "Ag", "relative_intensity": null, "raman_active": true, "kinetic_energy": "Ba 89%"}, {"frequency_cm-1": 104, "symmetry": "Au (∥ b)", "relative_intensity": 0, "raman_active": false, "kinetic_energy": "Ba 76%, O 22%"}, {"frequency_cm-1": 115, "symmetry": "Bu (⊥ b)", "relative_intensity": 0, "raman_active": false, "kinetic_energy": "Ba 93%"}, {"frequency_cm-1": 118, "symmetry": "Bg", "relative_intensity": null, "raman_active": true, "kinetic_energy": "Ba 98%"}, {"frequency_cm-1": 128, "symmetry": "Bu (⊥ b)", "relative_intensity": 11, "raman_active": false, "kinetic_energy": "O 53%, Ba 35%"}, {"frequency_cm-1": 131, "symmetry": "Au (∥ b)", "relative_intensity": 5, "raman_active": false, "kinetic_energy": "O 61%, Ba 29%"}, {"frequency_cm-1": 141, "symmetry": "Ag", "relative_intensity": null, "raman_active": true, "kinetic_energy": "O 78%"}, {"frequency_cm-1": 153, "symmetry": "Au (∥ b)", "relative_intensity": 5, "raman_active": false, "kinetic_energy": "O 58%, Ba 21%"}, {"frequency_cm-1": 163, "symmetry": "Bg", "relative_intensity": null, "raman_active": true, "kinetic_energy": "O 91%", "motion": "turns BO₃ groups"}, {"frequency_cm-1": 166, "symmetry": "Bu (⊥ b)", "relative_intensity": 13, "raman_active": false, "kinetic_energy": "O 67%, Ba 22%"}, {"frequency_cm-1": 182, "symmetry": "Au (∥ b)", "relative_intensity": 0, "raman_active": false, "kinetic_energy": "O 84%"}, {"frequency_cm-1": 184, "symmetry": "Bg", "relative_intensity": null, "raman_active": true, "kinetic_energy": "O 72%, Ba 17%", "motion": "shifts BO₃ groups"}, {"frequency_cm-1": 189, "symmetry": "Ag", "relative_intensity": null, "raman_active": true, "kinetic_energy": "O 77%", "motion": "shifts BO₃ groups"}, {"frequency_cm-1": 197, "symmetry": "Bg", "relative_intensity": null, "raman_active": true, "kinetic_energy": "O 97%", "motion": "turns BO₃ groups"}, {"frequency_cm-1": 197, "symmetry": "Ag", "relative_intensity": null, "raman_active": true, "kinetic_energy": "O 82%"}, {"frequency_cm-1": 199, "symmetry": "Bu (⊥ b)", "relative_intensity": 11, "raman_active": false, "kinetic_energy": "O 84%", "motion": "turns BO₃ groups"}, {"frequency_cm-1": 213, "symmetry": "Bg", "relative_intensity": null, "raman_active": true, "kinetic_energy": "O 85%"}, {"frequency_cm-1": 216, "symmetry": "Ag", "relative_intensity": null, "raman_active": true, "kinetic_energy": "O 91%", "motion": "turns BO₃ groups"}, {"frequency_cm-1": 216, "symmetry": "Bu (⊥ b)", "relative_intensity": 2, "raman_active": false, "kinetic_energy": "O 97%", "motion": "turns BO₃ groups"}, {"frequency_cm-1": 218, "symmetry": "Au (∥ b)", "relative_intensity": 1, "raman_active": false, "kinetic_energy": "O 93%", "motion": "turns BO₃ groups"}, {"frequency_cm-1": 228, "symmetry": "Au (∥ b)", "relative_intensity": 1, "raman_active": false, "kinetic_energy": "O 80%"}, {"frequency_cm-1": 236, "symmetry": "Bu (⊥ b)", "relative_intensity": 2, "raman_active": false, "kinetic_energy": "O 85%", "motion": "shifts BO₃ groups"}, {"frequency_cm-1": 241, "symmetry": "Ag", "relative_intensity": null, "raman_active": true, "kinetic_energy": "O 82%", "motion": "turns BO₃ groups"}, {"frequency_cm-1": 244, "symmetry": "Bg", "relative_intensity": null, "raman_active": true, "kinetic_energy": "O 78%, B 18%", "motion": "shifts BO₃ groups"}, {"frequency_cm-1": 247, "symmetry": "Au (∥ b)", "relative_intensity": 2, "raman_active": false, "kinetic_energy": "O 86%", "motion": "shifts BO₃ groups"}, {"frequency_cm-1": 264, "symmetry": "Bu (⊥ b)", "relative_intensity": 1, "raman_active": false, "kinetic_energy": "O 91%", "motion": "turns BO₃ groups"}, {"frequency_cm-1": 274, "symmetry": "Ag", "relative_intensity": null, "raman_active": true, "kinetic_energy": "O 88%", "motion": "turns BO₃ groups"}, {"frequency_cm-1": 284, "symmetry": "Bg", "relative_intensity": null, "raman_active": true, "kinetic_energy": "O 81%, B 16%", "motion": "shifts BO₃ groups"}, {"frequency_cm-1": 298, "symmetry": "Au (∥ b)", "relative_intensity": 2, "raman_active": false, "kinetic_energy": "Li 82%, O 16%"}, {"frequency_cm-1": 308, "symmetry": "Bu (⊥ b)", "relative_intensity": 10, "raman_active": false, "kinetic_energy": "Li 89%"}, {"frequency_cm-1": 324, "symmetry": "Ag", "relative_intensity": null, "raman_active": true, "kinetic_energy": "Li 78%, O 19%"}, {"frequency_cm-1": 338, "symmetry": "Bg", "relative_intensity": null, "raman_active": true, "kinetic_energy": "Li 86%"}, {"frequency_cm-1": 454, "symmetry": "Bg", "relative_intensity": null, "raman_active": true, "kinetic_energy": "Li 91%"}, {"frequency_cm-1": 460, "symmetry": "Ag", "relative_intensity": null, "raman_active": true, "kinetic_energy": "Li 89%"}, {"frequency_cm-1": 464, "symmetry": "Bu (⊥ b)", "relative_intensity": 7, "raman_active": false, "kinetic_energy": "Li 91%"}, {"frequency_cm-1": 471, "symmetry": "Au (∥ b)", "relative_intensity": 19, "raman_active": false, "kinetic_energy": "Li 86%"}, {"frequency_cm-1": 484, "symmetry": "Ag", "relative_intensity": null, "raman_active": true, "kinetic_energy": "Li 88%"}, {"frequency_cm-1": 494, "symmetry": "Bu (⊥ b)", "relative_intensity": 14, "raman_active": false, "kinetic_energy": "Li 92%"}, {"frequency_cm-1": 495, "symmetry": "Bg", "relative_intensity": null, "raman_active": true, "kinetic_energy": "Li 92%"}, {"frequency_cm-1": 496, "symmetry": "Au (∥ b)", "relative_intensity": 0, "raman_active": false, "kinetic_energy": "Li 89%"}, {"frequency_cm-1": 587, "symmetry": "Ag", "relative_intensity": null, "raman_active": true, "kinetic_energy": "O 89%", "motion": "bends BO₃ groups"}, {"frequency_cm-1": 588, "symmetry": "Au (∥ b)", "relative_intensity": 0, "raman_active": false, "kinetic_energy": "O 92%", "motion": "bends BO₃ groups"}, {"frequency_cm-1": 593, "symmetry": "Bu (⊥ b)", "relative_intensity": 1, "raman_active": false, "kinetic_energy": "O 89%", "motion": "bends BO₃ groups"}, {"frequency_cm-1": 596, "symmetry": "Au (∥ b)", "relative_intensity": 0, "raman_active": false, "kinetic_energy": "O 91%", "motion": "bends BO₃ groups"}, {"frequency_cm-1": 602, "symmetry": "Ag", "relative_intensity": null, "raman_active": true, "kinetic_energy": "O 89%", "motion": "bends BO₃ groups"}, {"frequency_cm-1": 607, "symmetry": "Bg", "relative_intensity": null, "raman_active": true, "kinetic_energy": "O 87%", "motion": "bends BO₃ groups"}, {"frequency_cm-1": 613, "symmetry": "Bu (⊥ b)", "relative_intensity": 0, "raman_active": false, "kinetic_energy": "O 93%", "motion": "bends BO₃ groups"}, {"frequency_cm-1": 617, "symmetry": "Bg", "relative_intensity": null, "raman_active": true, "kinetic_energy": "O 93%", "motion": "bends BO₃ groups"}, {"frequency_cm-1": 762, "symmetry": "Bu (⊥ b)", "relative_intensity": 9, "raman_active": false, "kinetic_energy": "B 82%, O 17%", "motion": "bends BO₃ groups"}, {"frequency_cm-1": 764, "symmetry": "Ag", "relative_intensity": null, "raman_active": true, "kinetic_energy": "B 81%, O 19%", "motion": "bends BO₃ groups"}, {"frequency_cm-1": 769, "symmetry": "Au (∥ b)", "relative_intensity": 2, "raman_active": false, "kinetic_energy": "B 80%, O 19%", "motion": "bends BO₃ groups"}, {"frequency_cm-1": 775, "symmetry": "Bg", "relative_intensity": null, "raman_active": true, "kinetic_energy": "B 78%, O 20%", "motion": "bends BO₃ groups"}, {"frequency_cm-1": 915, "symmetry": "Bg", "relative_intensity": null, "raman_active": true, "kinetic_energy": "O 99%", "motion": "stretches B–O symmetrically"}, {"frequency_cm-1": 915, "symmetry": "Bu (⊥ b)", "relative_intensity": 1, "raman_active": false, "kinetic_energy": "O 99%", "motion": "stretches B–O symmetrically"}, {"frequency_cm-1": 916, "symmetry": "Au (∥ b)", "relative_intensity": 0, "raman_active": false, "kinetic_energy": "O 100%", "motion": "stretches B–O symmetrically"}, {"frequency_cm-1": 917, "symmetry": "Ag", "relative_intensity": null, "raman_active": true, "kinetic_energy": "O 100%", "motion": "stretches B–O symmetrically"}, {"frequency_cm-1": 1208, "symmetry": "Ag", "relative_intensity": null, "raman_active": true, "kinetic_energy": "B 75%, O 25%", "motion": "stretches B–O antisymmetrically"}, {"frequency_cm-1": 1219, "symmetry": "Au (∥ b)", "relative_intensity": 0, "raman_active": false, "kinetic_energy": "B 75%, O 25%", "motion": "stretches B–O antisymmetrically"}, {"frequency_cm-1": 1224, "symmetry": "Bu (⊥ b)", "relative_intensity": 100, "raman_active": false, "kinetic_energy": "B 73%, O 26%", "motion": "stretches B–O antisymmetrically"}, {"frequency_cm-1": 1232, "symmetry": "Bg", "relative_intensity": null, "raman_active": true, "kinetic_energy": "B 74%, O 25%", "motion": "stretches B–O antisymmetrically"}, {"frequency_cm-1": 1263, "symmetry": "Bu (⊥ b)", "relative_intensity": 12, "raman_active": false, "kinetic_energy": "B 75%, O 25%", "motion": "stretches B–O antisymmetrically"}, {"frequency_cm-1": 1265, "symmetry": "Au (∥ b)", "relative_intensity": 78, "raman_active": false, "kinetic_energy": "B 75%, O 24%", "motion": "stretches B–O antisymmetrically"}, {"frequency_cm-1": 1270, "symmetry": "Ag", "relative_intensity": null, "raman_active": true, "kinetic_energy": "B 75%, O 25%", "motion": "stretches B–O antisymmetrically"}, {"frequency_cm-1": 1294, "symmetry": "Bg", "relative_intensity": null, "raman_active": true, "kinetic_energy": "B 74%, O 26%", "motion": "stretches B–O antisymmetrically"}]}, "ground_state": {"method": "r²SCAN", "program": "dft", "energy_above_hull_meV_per_atom": 0, "magnetic_order": "none"}, "notes_on_the_results": {"notes": ["The Born charges, as means over directions and each element's atoms, are 1.00 for Li, 2.72 for Ba, 1.93 for B and −1.88 for O. A line's dipole needn't follow from the mean Born charges, since their principal values run from 0.41 to 2.75 for B and from −2.80 to −1.23 for O."]}, "run_times": {"this_property": ["r²SCAN DFPT Γ-point phonons, permittivity and Born charges with their ground state (24 atoms, 36 k-points, further k-points of its own for the field's response): 39 s on 16 vCPUs (AMD EPYC)."]}}